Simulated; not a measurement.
{"conductor": "Cu (fcc)", "space_group": "Fm-3m (225)", "shape": "a free-standing (110) film", "atoms_in_the_bare_cut's_repeat": "Cu6", "cover_on_the_upper_face": "Cl", "nominal_thickness_nm_at_r²SCAN's_lattice": 0.76, "series": ["The (110) films of Cu (fcc), with Cl on the upper face", "Covers on the 0.76 nm (110) film of Cu (fcc)"], "about": "The ballistic conductance counts the channels that are open along the current, with the atoms at rest. It's the most that this perfect periodic structure could pass, with ideal contacts, and isn't a resistivity: a real line conducts far less once it's longer than a mean free path, and roughness can scatter its surface's states most.", "method": "Plane-wave PAW DFT in VASP, in r²SCAN, PBEsol and RPBE, at 450 eV, with the datasets Cl and Cu, about 13 Å of vacuum and no dipole correction. The structure is r²SCAN's, and in PBEsol and RPBE it's scaled evenly to that method's own bulk volume, without being relaxed again. The self-consistent run, which gives the work function, has a Gaussian smearing of 0.06 eV, and k-points that span 96 Å or more. In its fixed potential we took the bands and their slopes at 126 k-points in r²SCAN. Our own script then continued each level linearly across its cell of that mesh, found the chemical potential at 300 K, and averaged the number of open channels over the electrons' energies. The bulk's values are calculated likewise, along the same direction. The nominal thickness is that of a layer that holds the conductor's atoms at the bulk's mean volume for an atom. The adsorption energy is over the bare film and half of a molecule of Cl2, at 0 K and with no zero-point energy, so a negative one binds. 1 fΩ m² is 10⁻¹⁵ Ω m², and one quantum is 77.5 µS.", "structure_found_by": "It's a flat cut through the crystal. It keeps r²SCAN's bulk lattice along its plane, in the shortest repeat. PBEsol relaxed all its atoms, both as cut and from a shaken start with no symmetry. The shaken one ended no lower, to within 4 meV, so r²SCAN then relaxed the other. Longer repeats and other packings weren't searched, so it needn't be the lowest form, and a real film might reconstruct or break up. One Cl atom in each 2 of those repeats was then set on the upper face at 6 places in turn, and the whole film was shaken and relaxed in PBEsol. Those ended up to 0.16 eV apart, and r²SCAN relaxed the lowest, in any symmetry that it nearly had and that cost it no energy. It did the same for the next that was over 0.02 eV higher, and this is the lower of the two. Other coverages, other orders and starts beneath the face weren't tried. The cover has one atom in every 2 repeats of the bare film, or 5.5 per nm². It's perfectly ordered, so it changes the bands but scatters nothing. Its atoms lie 4.4 Å apart, in rows that are 4.1 Å apart and run at 55° to [1-10] and 35° to [001]. r²SCAN's relaxation has 0.1 eV of smearing, and k-points that span 40 Å or more. With those it also tried a start with parallel moments and one with mixed signs. No moment of 0.1 μB stayed that lowers the cell by 3 meV, so the final runs start with no spin.", "tests": "Our sums gave free electrons' exact conductance within 1% in one, two and three dimensions, but they can miscount at a node or a small gap, usually upwards, unless the mesh there is very fine. Several metals' bulk conductances are within about 1% of those that a second code, our DFT code, gave by another method, and CoSi's and CuAl2's within 3%. A finer mesh moved most tested bulks' by at most about 1%. In seven films, of Cu, Ru, Mo, NiAl, MoP, CoSi and NbAs, a cutoff of 600 eV, 5 Å more vacuum, denser k-points or a finer mesh for the bands moved r²SCAN's conductance by at most 1.1%, its excess energy by 0.4% and its work function by 0.03 eV (0.7%). ", "lab_check": "The conductance hasn't been checked against measurements. The work functions missed our check, on 24 clean faces of ten elements, in films of 1.5 nm or more, against Derry, Kern and Worth's recommended values (as arXiv:1902.07811 quotes them). On average r²SCAN's were 0.28 eV (5.9%) off, PBEsol's 0.20 eV (4.2%) and RPBE's 0.41 eV (8.7%), mostly too low, where our mark was 5%. Their changes between faces were 38 to 43% off, against a mark of 35%, though about 89% had the right sign.", "results": {"r²SCAN": {"ballistic_conductance_along": {"[1-10]": {"in_quanta_of_2e2_over_h_per_nm_of_width": 8.2, "per_area_of_the_cross_section_per_fOhm_m2": 0.838, "the_bulk's_per_fOhm_m2": 1.17, "over_the_bulk's": 0.713, "over_the_bare_film's": 0.63, "quanta_with_the_chemical_potential_shifted_by_eV": {"-0.2": 7.98, "-0.1": 7.5, "+0.1": 9.2, "+0.2": 9.36}, "conductivity_over_the_bulk's_if_all_states_had_one_lifetime": 0.55}, "[001]": {"in_quanta_of_2e2_over_h_per_nm_of_width": 8.23, "per_area_of_the_cross_section_per_fOhm_m2": 0.841, "the_bulk's_per_fOhm_m2": 1.11, "over_the_bulk's": 0.76, "over_the_bare_film's": 0.8, "quanta_with_the_chemical_potential_shifted_by_eV": {"-0.2": 6.99, "-0.1": 7.24, "+0.1": 8.55, "+0.2": 8.27}, "conductivity_over_the_bulk's_if_all_states_had_one_lifetime": 0.575}}, "density_of_states_at_the_chemical_potential_per_eV_and_atom_of_the_conductor": 0.318, "the_bulk's_density_of_states": 0.282, "mean_of_the_two_faces'_work_functions_eV": 5.04, "adsorption_energy_eV_per_atom": -2.42}, "PBEsol": {"lengths_scaled_by": 0.9966, "ballistic_conductance_along": {"[1-10]": {"in_quanta_of_2e2_over_h_per_nm_of_width": 8.0, "per_area_of_the_cross_section_per_fOhm_m2": 0.82, "the_bulk's_per_fOhm_m2": 1.18, "over_the_bulk's": 0.693, "over_the_bare_film's": 0.609, "quanta_with_the_chemical_potential_shifted_by_eV": {"-0.2": 7.92, "-0.1": 7.51, "+0.1": 9.13, "+0.2": 9.35}, "conductivity_over_the_bulk's_if_all_states_had_one_lifetime": 0.53}, "[001]": {"in_quanta_of_2e2_over_h_per_nm_of_width": 8.26, "per_area_of_the_cross_section_per_fOhm_m2": 0.846, "the_bulk's_per_fOhm_m2": 1.12, "over_the_bulk's": 0.757, "over_the_bare_film's": 0.799, "quanta_with_the_chemical_potential_shifted_by_eV": {"-0.2": 6.95, "-0.1": 7.3, "+0.1": 8.6, "+0.2": 8.39}, "conductivity_over_the_bulk's_if_all_states_had_one_lifetime": 0.572}}, "density_of_states_at_the_chemical_potential_per_eV_and_atom_of_the_conductor": 0.327, "the_bulk's_density_of_states": 0.295, "mean_of_the_two_faces'_work_functions_eV": 5.06, "adsorption_energy_eV_per_atom": -2.23}, "RPBE": {"lengths_scaled_by": 1.0272, "ballistic_conductance_along": {"[1-10]": {"in_quanta_of_2e2_over_h_per_nm_of_width": 8.21, "per_area_of_the_cross_section_per_fOhm_m2": 0.817, "the_bulk's_per_fOhm_m2": 1.12, "over_the_bulk's": 0.73, "over_the_bare_film's": 0.659, "quanta_with_the_chemical_potential_shifted_by_eV": {"-0.2": 7.71, "-0.1": 7.73, "+0.1": 9.05, "+0.2": 9.14}, "conductivity_over_the_bulk's_if_all_states_had_one_lifetime": 0.58}, "[001]": {"in_quanta_of_2e2_over_h_per_nm_of_width": 8.0, "per_area_of_the_cross_section_per_fOhm_m2": 0.796, "the_bulk's_per_fOhm_m2": 1.05, "over_the_bulk's": 0.757, "over_the_bare_film's": 0.813, "quanta_with_the_chemical_potential_shifted_by_eV": {"-0.2": 6.77, "-0.1": 7.1, "+0.1": 8.24, "+0.2": 8.06}, "conductivity_over_the_bulk's_if_all_states_had_one_lifetime": 0.578}}, "density_of_states_at_the_chemical_potential_per_eV_and_atom_of_the_conductor": 0.33, "the_bulk's_density_of_states": 0.309, "mean_of_the_two_faces'_work_functions_eV": 4.92, "adsorption_energy_eV_per_atom": -1.92}}, "agreement_on_the_conductance_per_area": {"[1-10]": {"range_across_methods_as_percent_of_their_mean": 3, "it_is": "below the bulk's in every method"}, "[001]": {"range_across_methods_as_percent_of_their_mean": 6, "it_is": "below the bulk's in every method"}}, "inside_the_film": {"about": "In r²SCAN. The shares of the conductance along [1-10] weigh each state by its projections on the atoms' spheres, which favour d orbitals.", "layers": 6, "spacings_of_the_top_layers_in_the_bulk_and_here_A": [[1.264, 1.256], [1.264, 1.235], [1.264, 1.281]], "the_cover": {"atoms_per_nm2": 5.5, "height_over_the_conductor's_highest_atom_A": 1.83, "bonds_within_1.25_times_its_shortest_A": {"Cu": [2.22, 2.22]}, "percent_of_the_conductance": 2.4}, "percent_of_the_conductance_by_layer_from_the_top": [["Cu2", 14.9], ["Cu2", 16.6], ["Cu2", 16.4], ["Cu2", 17.2], ["Cu2", 16.6], ["Cu2", 16.0]]}, "structure_in_r²SCAN": {"repeat_A": [[2.5284, 3.5756, 0.0], [-2.5284, 3.5756, 0.0]], "currents'_directions": {"[1-10]": [1.0, 0.0, 0.0], "[001]": [0.0, 1.0, 0.0]}, "atoms_A": [["Cu", 1.227, 1.944, 7.528], ["Cu", -0.053, 0.171, 8.681], ["Cu", 1.227, 1.952, 9.978], ["Cu", -0.033, 0.171, 11.258], ["Cu", 1.227, 1.99, 12.493], ["Cu", -0.043, 0.171, 13.749], ["Cu", 1.227, 5.55, 7.528], ["Cu", -0.022, 3.747, 8.681], ["Cu", 1.227, 5.541, 9.978], ["Cu", -0.042, 3.747, 11.258], ["Cu", 1.227, 5.504, 12.493], ["Cu", -0.032, 3.747, 13.749], ["Cl", 1.227, 0.171, 15.576]]}, "run_times": ["r²SCAN relaxation of a bulk crystal, in VASP (1 atoms): 18 s on 16 vCPUs (AMD EPYC).", "r²SCAN bands of a bulk crystal, in VASP (1 atoms): 175 s on 16 vCPUs (AMD EPYC).", "PBEsol relaxation of a bulk crystal, in VASP, 2 runs (1 atoms): 5 to 10 s each on 16 vCPUs (AMD EPYC).", "PBEsol bands of a bulk crystal, in VASP (1 atoms): 83 s on 16 vCPUs (AMD EPYC).", "RPBE relaxation of a bulk crystal, in VASP, 2 runs (1 atoms): 6 to 14 s each on 16 vCPUs (AMD EPYC).", "RPBE bands of a bulk crystal, in VASP (1 atoms): 78 s on 16 vCPUs (AMD EPYC).", "PBEsol relaxation of a film, in VASP, 10 runs (6 to 13 atoms): 51 to 2,063 s each on 16 vCPUs (AMD EPYC, Intel Xeon).", "r²SCAN relaxation of a film, in VASP, 3 runs (6 to 13 atoms): 407 to 960 s each on 16 vCPUs (AMD EPYC).", "r²SCAN single point of a film, in VASP, 7 runs (6 to 13 atoms): 251 to 1,216 s each on 16 vCPUs (AMD EPYC, Intel Xeon).", "r²SCAN bands of a film, in VASP, 2 runs (6 to 13 atoms): 2,214 to 2,262 s each on 16 vCPUs (AMD EPYC).", "r²SCAN single point of a bulk crystal, in VASP (1 atoms): 209 s on 16 vCPUs (AMD EPYC).", "PBEsol bands of a film, in VASP, 2 runs (6 to 13 atoms): 800 to 1,408 s each on 16 vCPUs (AMD EPYC).", "PBEsol single point of a bulk crystal, in VASP (1 atoms): 167 s on 16 vCPUs (AMD EPYC).", "RPBE bands of a film, in VASP, 2 runs (6 to 13 atoms): 725 to 2,098 s each on 16 vCPUs (AMD EPYC).", "RPBE single point of a bulk crystal, in VASP (1 atoms): 144 s on 16 vCPUs (AMD EPYC).", "PBEsol relaxation of a film, in VASP, which ended unfinished (13 atoms): 2,318 s on 16 vCPUs (AMD EPYC).", "r²SCAN relaxation of a molecule, in VASP, 2 runs (2 atoms): 20 to 36 s each on 16 vCPUs (Intel Xeon).", "r²SCAN single point of a molecule, in VASP (2 atoms): 18 s on 16 vCPUs (AMD EPYC).", "PBEsol single point of a film, in VASP (6 atoms): 209 s on 16 vCPUs (AMD EPYC).", "PBEsol relaxation of a molecule, in VASP, 2 runs (2 atoms): 10 to 11 s each on 16 vCPUs (Intel Xeon).", "PBEsol single point of a molecule, in VASP (2 atoms): 6 s on 16 vCPUs (Intel Xeon).", "RPBE single point of a film, in VASP (6 atoms): 251 s on 16 vCPUs (AMD EPYC).", "RPBE relaxation of a molecule, in VASP, 2 runs (2 atoms): 8 to 14 s each on 16 vCPUs (AMD EPYC).", "RPBE single point of a molecule, in VASP (2 atoms): 9 s on 16 vCPUs (AMD EPYC)."]}